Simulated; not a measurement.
{"formula": "C8H10Br2N6O2Zn", "space_group": "P-1", "property": "orbital make-up of the electronic states", "method": {"name": "r²SCAN+rVV10, with Löwdin's projections of the states", "program": "our DFT code", "known_error": "In our tests on 61 crystals, our DFT code and VASP agreed within 0.05 eV on a centre and 1 point on a share nine times in ten, but another choice of orbitals often changes a share by 10 to 60% of itself, and typically moves a centre by 0.1 eV, or by 0.3 for an early metal's d and 0.7 for a metal's p."}, "notes": ["Our DFT code projects the states on free atoms' orbitals, made orthogonal by Löwdin's method, and our own script averages over energy, so counts and shares are approximate.", "A shell's centre is the mean energy of the middle 80% of its filled states, over all its element's atoms, and its marks are the means around their 10% and 90% points. Its count includes its share of the bonds, so a formally empty shell has one too.", "In our tests against measurement (in arXiv:1505.05245 and arXiv:2007.11150), r²SCAN put the d states of Zn and Cd 1.6 to 3.2 eV too high.", "Energies are from the valence-band top, and states are counted down to −12 eV, or −17 for Zn 3d. A shell may have gaps between its marks, so its centre is a mean and needn't be a level. Weight in a distant band can pull a mark far out, and the centre too.", "The shares of the highest filled and the lowest empty state are means over any states that are degenerate with them. Those within 0.3 eV can differ, since a flatter band nearby can outweigh that state.", "The rest of the states lies in shells that aren't named, such as most elements' outer s, or in no orbital, as between the atoms. Most metals' empty p shells aren't projected on, so their neighbours' counts and shares take in part of that weight.", "These states are calculated without spin–orbit coupling, which would split Br 4p.", "The remaining notes are on the crystal's structure and ground state.", "In a crystal of molecules, the gap in r²SCAN+rVV10 was typically 35 to 45% narrower than by G₀W₀ in our tests."], "caution": "Some of these results are doubtful; see the notes after them.", "values": {"filled_shells": {"Zn 3d": {"electrons_per_atom": 10.0, "centre_eV": -5.14, "lower_mark_eV": -5.9, "upper_mark_eV": -3.9}, "C 2p": {"electrons_per_atom": 2.4, "centre_eV": -5.77, "lower_mark_eV": -10.3, "upper_mark_eV": -1.5}, "O 2p": {"electrons_per_atom": 4.7, "centre_eV": -3.01, "lower_mark_eV": -6.7, "upper_mark_eV": -0.7}, "N 2p": {"electrons_per_atom": 4.0, "centre_eV": -5.53, "lower_mark_eV": -10.8, "upper_mark_eV": -0.8}, "H 1s": {"electrons_per_atom": 0.6, "centre_eV": -7.04, "lower_mark_eV": -10.6, "upper_mark_eV": -4.3}, "Br 4p": {"electrons_per_atom": 5.7, "centre_eV": -1.02, "lower_mark_eV": -2.7, "upper_mark_eV": -0.4}}, "shares_within_0.3_eV_of_the_valence_band_top_percent": {"C 2p": 37, "N 2p": 31, "Br 4p": 18, "O 2p": 12, "the rest": 1}, "shares_within_0.3_eV_of_the_conduction_band_bottom_percent": {"C 2p": 62, "N 2p": 30, "Br 4p": 1, "the rest": 6}, "shares_of_the_highest_filled_state_percent": {"N 2p": 37, "C 2p": 37, "O 2p": 15, "Br 4p": 10, "the rest": 1}, "shares_of_the_lowest_empty_state_percent": {"C 2p": 61, "N 2p": 33, "Br 4p": 1, "the rest": 6}}, "structure": {"cell": {"a": 7.087, "b": 7.805, "c": 11.916, "alpha": 86.42, "beta": 75.35, "gamma": 87.97}, "sites": [["Zn", "2i", 0.1362, 0.3581, 0.2463], ["C", "2i", 0.0023, 0.7896, 0.073], ["C", "2i", 0.0247, 0.718, 0.9636], ["C", "2i", 0.0631, 0.0299, 0.355], ["C", "2i", 0.1625, 0.1171, 0.8848], ["C", "2i", 0.2809, 0.1678, 0.0496], ["C", "2i", 0.285, 0.8173, 0.405], ["C", "2i", 0.3806, 0.1065, 0.358], ["C", "2i", 0.4264, 0.9347, 0.3899], ["O", "2i", 0.0984, 0.936, 0.6641], ["O", "2i", 0.4112, 0.1472, 0.1021], ["N", "2i", 0.1073, 0.8649, 0.3899], ["N", "2i", 0.1163, 0.262, 0.0944], ["N", "2i", 0.1856, 0.63, 0.916], ["N", "2i", 0.2024, 0.1509, 0.3419], ["N", "2i", 0.2994, 0.0952, 0.9454], ["N", "2i", 0.4868, 0.7734, 0.6553], ["H", "2i", 0.0065, 0.7732, 0.393], ["H", "2i", 0.1134, 0.7683, 0.1203], ["H", "2i", 0.1901, 0.0556, 0.803], ["H", "2i", 0.2016, 0.5753, 0.8391], ["H", "2i", 0.297, 0.6165, 0.9549], ["H", "2i", 0.3034, 0.6837, 0.4304], ["H", "2i", 0.3501, 0.8059, 0.6485], ["H", "2i", 0.4184, 0.0129, 0.9195], ["H", "2i", 0.4301, 0.0995, 0.5991], ["H", "2i", 0.4878, 0.3471, 0.3141], ["Br", "2i", 0.1456, 0.4828, 0.6468], ["Br", "2i", 0.3891, 0.5689, 0.1813]], "relaxed_in": "r²SCAN+rVV10", "starting_structure": "a measured one from the Crystallography Open Database"}, "ground_state": {"method": "r²SCAN+rVV10", "program": "our DFT code", "energy_above_hull_meV_per_atom": 98, "magnetic_order": "none"}, "notes_on_the_results": {"notes": ["What a shell has below the lowest energy that is counted, as in the 2s bands of N, O and F, is left out, so its count can be short. That limit may run through a band here, so the marks and centres of C 2p, N 2p and H 1s may depend on it.", "The remaining notes are on the crystal's structure and ground state.", "Its volume ends 5% smaller than in the measured structure from which it began. The calculation leaves out thermal and zero-point expansion."]}, "run_times": {"this_property": ["Our DFT code, r²SCAN+rVV10 single point with density of states (58 atoms, 48 k-points, 280-point k-mesh for the density of states): 4.3 min on 16 vCPUs (Intel Xeon)."]}}